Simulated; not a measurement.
{"material": "CuZn on c-BN(001)", "family": "contacts to nitride semiconductors", "design": {"semiconductor": "c-BN", "face": "(001)", "contact": "CuZn"}, "name": "CuZn on c-BN(001)", "semiconductor": "c-BN", "semiconductor_face": "(001)", "contact": "CuZn", "contact_structure": "relaxed from COD 9008814", "contact_space_group": "Pm-3m", "spin": "none, so any magnetic order is left out", "terminating_element": null, "segregated_element": null, "method": "Periodic cells of alternating semiconductor and contact, each with two interfaces and its own orientation of the contact, which takes the strain. The learned potential PET-MAD chose each cell's endings and arrangement. Our DFT code then relaxed all but the semiconductor's middle in r²SCAN (PAW, 480 eV). A barrier joins r²SCAN's Fermi level to the bulk's HSE06 band edges through the electrostatic potential in that middle, with spin–orbit coupling in the valence edge. It and the interface energy are means of the cell's two interfaces. The interface energy is against the bulk semiconductor and the strained contact, whose strain energy is the learned potential's, at the chemical potentials given, which are in the middle of any range that is left free, and against the pure element for any added atoms. That with no reservoir has each cell at the potentials that favour it least, of those that the two crystals allow. A relaxation has settled once its forces are under 0.12 eV/Å and the next step promises under 0.03 eV, or once they are under 0.35 eV/Å and two steps have gained under 0.03 eV.", "check_against_measurements": {"summary": "This method failed its comparison with measurements on such contacts. Against published electron barriers of 13 contacts on GaN and AlN, it was 1.16 eV off (root mean square), though studies of n-type and p-type layers differ by more than that among themselves. Within one study, the difference between two contacts was 1.00 eV off, which is worse than the 0.42 eV of predicting none. AlGaN₂, BN, most compounds and interface energies are unchecked. That comparison came before the search was made to favour stoichiometric faces, and a rerun of most of its cases was still worse than predicting none. The calculated gaps of GaN and AlN are 3.15 and 5.61 eV, against a measured 3.43 (Liu et al., MRS Proceedings) and 6.02 (Physical Review B 82, 075208, 2010). So these values are this method's, and aren't known to be a real contact's.", "properties": {}}, "notes": ["with one cell, the barrier is that of the arrangement found, and another search could give a different one", "every interface is clean and at 0 K; the search lets the outer 3 to 4 Å of each crystal mix, which for a reactive metal can take up most or all of the contact, as that may be only 11 Å thick", "the search is short and can miss the lowest arrangement, and the barriers have no image lowering or band bending", "the k-mesh is shifted to leave out the zone's centre, so states at a band's very edge aren't sampled; a negative barrier means that the Fermi level lies in the band, and its size is rough", "VASP supplied the band edges' small steps from the k-mesh to the true extrema, and the spin–orbit shift", "in choosing the cells, any more or less N than a stoichiometric face has was priced at whichever end of the semiconductor's range of chemical potentials favours it least"], "electron_barrier_eV": 2.81, "hole_barrier_eV": 2.97, "hse06_band_gap_eV": 5.78, "interface_energy_J_per_m2": 4.8, "interface_energy_with_no_reservoir_J_per_m2": 5.23, "values_are": "means over the cells", "cells_without_a_result": 0, "barrier_standard_error_eV": 0.36, "barrier_standard_error_is": "from the difference between a cell's two interfaces", "chemical_potentials_against_the_elements_eV": {"B": -1.32, "N": -1.32, "Cu": -0.11, "Zn": -0.11}, "cells": [{"contact_face": "(100)", "contact_strains_percent": [-2.2, -2.2], "area_angstrom2": 32.6, "formula": "B50Cu16N51Zn20", "electron_barrier_eV": 2.81, "hole_barrier_eV": 2.97, "interface_energy_J_per_m2": 4.8, "rough_electron_barriers_at_the_semiconductors_upper_and_lower_faces_from_the_field_in_its_middle_eV": [2.45, 3.17], "k_mesh": [6, 6, 1], "largest_force_eV_per_angstrom": 0.301, "relaxation_settled": true, "thickest_mixed_layer_angstrom": 0.0, "contact_atoms": 36, "contact_atoms_over_3.6_angstrom_from_the_semiconductors": 24, "structure_from_the_learned_potential": {"lattice_angstrom": [[2.555, 5.11, 0.0], [-5.11, 2.555, 0.0], [1.275, 0.019, 33.371]], "species": ["Zn", "Zn", "Zn", "Zn", "Cu", "Cu", "Cu", "Cu", "Zn", "Zn", "Zn", "Zn", "N", "N", "N", "B", "B", "B", "B", "B", "N", "N", "N", "N", "N", "B", "B", "B", "B", "B", "N", "N", "N", "N", "N", "B", "B", "B", "B", "B", "N", "N", "N", "N", "N", "B", "B", "B", "B", "B", "N", "N", "N", "N", "N", "B", "B", "B", "B", "B", "N", "N", "N", "N", "N", "B", "B", "B", "B", "B", "N", "N", "N", "N", "N", "B", "B", "B", "B", "B", "N", "N", "N", "N", "N", "B", "B", "B", "B", "B", "N", "N", "N", "N", "N", "B", "B", "B", "B", "B", "N", "N", "N", "N", "N", "B", "B", "B", "B", "B", "N", "N", "N", "Zn", "Zn", "Zn", "Zn", "Cu", "Cu", "Cu", "Cu", "Zn", "Zn", "Zn", "Zn", "Cu", "Cu", "Cu", "Cu", "Zn", "Zn", "Zn", "Zn", "Cu", "Cu", "Cu", "Cu"], "cartesian_positions_angstrom": [[-1.266, 2.542, -14.699], [-3.817, 3.818, -14.607], [0.01, 5.098, -14.508], [-2.54, 6.372, -14.438], [0.521, 3.128, -13.095], [-3.053, 1.956, -13.09], [-0.616, 0.799, -13.0], [-1.913, 4.276, -12.994], [-2.55, 6.364, -11.781], [0.012, 5.106, -11.396], [0.223, 1.936, -10.886], [-2.836, 3.178, -10.885], [-0.027, 3.713, -9.922], [-2.525, 1.399, -9.921], [-2.552, 6.383, -9.901], [-1.308, 6.397, -9.125], [1.313, 3.818, -9.127], [-3.832, 3.834, -8.916], [-1.539, 1.295, -8.902], [-1.003, 3.815, -8.894], [1.276, 5.126, -8.136], [-1.266, 5.09, -8.132], [-3.817, 5.092, -8.112], [-3.837, 2.572, -8.114], [-1.273, 2.554, -8.096], [-2.535, 5.101, -7.209], [-0.005, 0.015, -7.212], [0.008, 5.112, -7.187], [-2.571, 2.573, -7.18], [0.028, 2.542, -7.176], [-2.546, 6.39, -6.328], [0.015, 3.83, -6.306], [-0.006, 6.395, -6.308], [0.002, 1.277, -6.299], [-2.544, 3.836, -6.303], [1.293, 3.829, -5.407], [-1.279, 6.393, -5.403], [-3.825, 3.833, -5.394], [-1.268, 3.833, -5.398], [-1.275, 1.282, -5.399], [-1.274, 5.113, -4.513], [1.276, 5.11, -4.513], [-3.824, 5.109, -4.506], [-3.832, 2.556, -4.503], [-1.274, 2.557, -4.507], [0.001, 5.11, -3.603], [-2.55, 2.555, -3.602], [-2.546, 5.11, -3.602], [-0.002, 0.0, -3.603], [0.005, 2.556, -3.603], [0.0, 6.387, -2.71], [-2.555, 3.832, -2.71], [-2.555, 6.387, -2.71], [0.0, 1.278, -2.71], [0.0, 3.832, -2.71], [1.278, 3.832, -1.807], [-1.278, 1.278, -1.807], [-1.278, 3.832, -1.807], [-1.278, 6.387, -1.807], [-3.832, 3.832, -1.807], [1.278, 5.11, -0.903], [-1.278, 2.555, -0.903], [-1.278, 5.11, -0.903], [-3.832, 2.555, -0.903], [-3.832, 5.11, -0.903], [-2.555, 5.11, 0.0], [0.0, 0.0, 0.0], [0.0, 2.555, 0.0], [0.0, 5.11, 0.0], [-2.555, 2.555, 0.0], [-2.555, 6.387, 0.903], [0.0, 1.278, 0.903], [0.0, 3.832, 0.903], [0.0, 6.387, 0.903], [-2.555, 3.832, 0.903], [-1.278, 3.832, 1.807], [-1.278, 6.387, 1.807], [-3.832, 3.832, 1.807], [1.278, 3.832, 1.807], [-1.278, 1.278, 1.807], [-1.278, 5.11, 2.71], [-3.832, 2.555, 2.71], [-3.832, 5.11, 2.71], [1.278, 5.11, 2.71], [-1.278, 2.555, 2.71], [0.001, 2.555, 3.596], [0.002, 5.112, 3.605], [-2.554, 2.563, 3.6], [-2.556, 5.104, 3.606], [0.0, -0.002, 3.604], [-0.004, 3.832, 4.506], [0.011, 1.278, 4.506], [-2.551, 1.295, 4.508], [-2.56, 6.375, 4.515], [-2.548, 3.829, 4.532], [1.257, 3.803, 5.386], [-1.256, 1.297, 5.377], [-1.275, 6.384, 5.392], [-3.835, 3.811, 5.421], [-1.263, 3.841, 5.426], [1.282, 5.11, 6.3], [1.258, 2.541, 6.33], [-1.249, 2.551, 6.331], [-3.84, 2.546, 6.343], [-1.253, 5.111, 6.342], [-2.555, 7.378, 7.084], [0.012, 5.385, 7.089], [0.004, 2.549, 7.128], [-2.593, 5.088, 7.364], [-2.503, 2.577, 7.369], [-2.553, 3.834, 8.126], [-2.659, 6.449, 8.134], [0.124, 6.321, 8.132], [0.017, 2.563, 9.255], [1.291, 5.122, 9.422], [-1.268, 6.392, 9.599], [-2.542, 3.838, 9.986], [-0.465, 4.448, 11.192], [-4.619, 3.225, 11.194], [-1.803, 1.805, 11.24], [-3.281, 5.871, 11.242], [-2.541, 3.838, 12.606], [-1.263, 6.393, 12.68], [0.011, 2.561, 12.807], [1.288, 5.116, 12.892], [-1.939, 1.988, 14.256], [-4.38, 3.213, 14.236], [-0.704, 4.463, 14.242], [-3.144, 5.688, 14.25], [-2.546, 3.839, 15.851], [0.014, 2.559, 15.803], [-1.268, 6.394, 15.742], [1.292, 5.115, 15.698], [-1.942, 1.861, 17.294], [-4.48, 3.13, 17.302], [-0.606, 4.544, 17.295], [-3.144, 5.814, 17.3]]}, "structure_relaxed_in_r2scan": {"lattice_angstrom": [[2.555, 5.11, 0.0], [-5.11, 2.555, 0.0], [1.266, 0.015, 33.317]], "species": ["Zn", "Zn", "Zn", "Zn", "Cu", "Cu", "Cu", "Cu", "Zn", "Zn", "Zn", "Zn", "N", "N", "N", "B", "B", "B", "B", "B", "N", "N", "N", "N", "N", "B", "B", "B", "B", "B", "N", "N", "N", "N", "N", "B", "B", "B", "B", "B", "N", "N", "N", "N", "N", "B", "B", "B", "B", "B", "N", "N", "N", "N", "N", "B", "B", "B", "B", "B", "N", "N", "N", "N", "N", "B", "B", "B", "B", "B", "N", "N", "N", "N", "N", "B", "B", "B", "B", "B", "N", "N", "N", "N", "N", "B", "B", "B", "B", "B", "N", "N", "N", "N", "N", "B", "B", "B", "B", "B", "N", "N", "N", "N", "N", "B", "B", "B", "B", "B", "N", "N", "N", "Zn", "Zn", "Zn", "Zn", "Cu", "Cu", "Cu", "Cu", "Zn", "Zn", "Zn", "Zn", "Cu", "Cu", "Cu", "Cu", "Zn", "Zn", "Zn", "Zn", "Cu", "Cu", "Cu", "Cu"], "cartesian_positions_angstrom": [[-1.264, 2.543, -14.721], [-3.816, 3.818, -14.637], [0.017, 5.102, -14.466], [-2.537, 6.38, -14.39], [0.504, 3.105, -13.067], [-3.026, 1.986, -13.058], [-0.604, 0.809, -13.009], [-1.919, 4.282, -13.012], [-2.543, 6.376, -11.774], [0.012, 5.104, -11.386], [0.199, 1.912, -10.844], [-2.741, 3.199, -10.838], [-0.033, 3.721, -9.93], [-2.508, 1.382, -9.934], [-2.545, 6.388, -9.911], [-1.294, 6.403, -9.129], [1.311, 3.813, -9.132], [-3.822, 3.834, -8.975], [-1.472, 1.292, -8.938], [-1.072, 3.818, -8.935], [1.277, 5.12, -8.143], [-1.271, 5.099, -8.135], [-3.822, 5.093, -8.126], [-3.842, 2.573, -8.128], [-1.272, 2.553, -8.098], [-2.546, 5.103, -7.233], [-0.007, 0.01, -7.236], [0.006, 5.111, -7.226], [-2.576, 2.567, -7.204], [0.025, 2.549, -7.198], [-2.557, 6.391, -6.332], [0.005, 3.838, -6.315], [-0.005, 6.388, -6.321], [-0.001, 1.275, -6.312], [-2.552, 3.835, -6.309], [1.281, 3.832, -5.42], [-1.28, 6.379, -5.426], [-3.833, 3.829, -5.415], [-1.275, 3.83, -5.416], [-1.278, 1.28, -5.423], [-1.274, 5.105, -4.507], [1.283, 5.116, -4.513], [-3.83, 5.106, -4.506], [-3.836, 2.548, -4.511], [-1.28, 2.552, -4.513], [0.006, 5.109, -3.613], [-2.554, 2.555, -3.613], [-2.552, 5.11, -3.61], [0.0, -0.0, -3.609], [-0.005, 2.556, -3.613], [0.0, 6.387, -2.71], [-2.555, 3.832, -2.71], [-2.555, 6.387, -2.71], [0.0, 1.278, -2.71], [0.0, 3.832, -2.71], [1.278, 3.832, -1.807], [-1.278, 1.278, -1.807], [-1.278, 3.832, -1.807], [-1.278, 6.387, -1.807], [-3.832, 3.832, -1.807], [1.278, 5.11, -0.903], [-1.278, 2.555, -0.903], [-1.278, 5.11, -0.903], [-3.832, 2.555, -0.903], [-3.832, 5.11, -0.903], [-2.555, 5.11, 0.0], [0.0, 0.0, 0.0], [0.0, 2.555, 0.0], [0.0, 5.11, 0.0], [-2.555, 2.555, 0.0], [-2.555, 6.387, 0.903], [0.0, 1.278, 0.903], [0.0, 3.832, 0.903], [0.0, 6.387, 0.903], [-2.555, 3.832, 0.903], [-1.278, 3.832, 1.807], [-1.278, 6.387, 1.807], [-3.832, 3.832, 1.807], [1.278, 3.832, 1.807], [-1.278, 1.278, 1.807], [-1.278, 5.11, 2.71], [-3.832, 2.555, 2.71], [-3.832, 5.11, 2.71], [1.278, 5.11, 2.71], [-1.278, 2.555, 2.71], [-0.0, 2.552, 3.6], [0.0, 5.11, 3.608], [-2.554, 2.564, 3.614], [-2.556, 5.108, 3.613], [-0.0, 0.002, 3.609], [-0.009, 3.828, 4.504], [0.008, 1.28, 4.51], [-2.553, 1.288, 4.512], [-2.553, 6.38, 4.516], [-2.558, 3.836, 4.529], [1.258, 3.814, 5.39], [-1.259, 1.306, 5.394], [-1.274, 6.39, 5.416], [-3.836, 3.83, 5.438], [-1.276, 3.836, 5.435], [1.28, 5.113, 6.295], [1.252, 2.56, 6.331], [-1.254, 2.558, 6.338], [-3.836, 2.555, 6.338], [-1.272, 5.112, 6.335], [-2.554, 7.416, 7.094], [0.001, 5.362, 7.091], [0.001, 2.558, 7.183], [-2.606, 5.1, 7.37], [-2.507, 2.571, 7.375], [-2.555, 3.837, 8.133], [-2.663, 6.474, 8.134], [0.109, 6.302, 8.132], [0.003, 2.559, 9.295], [1.28, 5.115, 9.447], [-1.276, 6.389, 9.615], [-2.55, 3.836, 9.998], [-0.464, 4.438, 11.21], [-4.638, 3.233, 11.209], [-1.799, 1.787, 11.253], [-3.302, 5.885, 11.253], [-2.551, 3.835, 12.571], [-1.273, 6.392, 12.686], [0.005, 2.558, 12.834], [1.282, 5.114, 12.947], [-1.967, 2.027, 14.228], [-4.347, 3.217, 14.208], [-0.754, 4.455, 14.206], [-3.134, 5.646, 14.224], [-2.55, 3.838, 15.895], [0.006, 2.56, 15.801], [-1.274, 6.39, 15.728], [1.282, 5.112, 15.663], [-1.966, 1.832, 17.303], [-4.505, 3.095, 17.317], [-0.596, 4.579, 17.321], [-3.134, 5.84, 17.311]]}}], "notes_on_the_results": {"notes": ["the search could add or remove atoms at the chemical potentials given, as if from a reservoir, and the interface energy includes what that gained; had the two crystals been their only source, with pure elements left over, the same cells would give 5.23 J/m², or less if those elements reacted in turn"]}, "run_times": ["structure search with the learned potential PET-MAD (137 atoms): 924 s on 16 vCPUs (AMD EPYC).", "r²SCAN relaxation in our DFT code (137 atoms): 185 s on 16 vCPUs (AMD EPYC).", "r²SCAN single point in our DFT code (137 atoms): 1,006 s on 16 vCPUs (Intel Xeon)."]}